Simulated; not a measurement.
{"formula": "Nd3UO6Cl3", "space_group": "P6_3/m", "property": "lattice thermal conductivity", "of": {"temperature_K": 300}, "method": {"name": "the phonons' Boltzmann equation with three-phonon, four-phonon and isotope scattering, and wave-like tunnelling between branches, on forces from r²SCAN", "program": "Our DFT code, phono3py 4.13 and FourPhonon 1.3, with our own scripts for the force constants", "known_error": "In our test of r²SCAN near 300 K on 44 crystals that are bonded in three dimensions, it lay typically 13% above single crystals' measured values and 50% above polycrystals', and one in ten was off by a factor of 2."}, "notes": ["The crystal is taken as perfectly ordered, and any mixing of its elements on one kind of site, as in a solid solution, would usually lower the conductivity, and greatly if their masses differ widely.", "The conductivity is a mean over directions, for the perfect lattice as it is at 0 K, whether or not that survives to this temperature.", "The force constants were fitted to the forces in 54 randomly displaced supercells, with Born charges found by perturbation theory in our DFT code with r²SCAN.", "The strongest bonds set the cubic forces' share, which says little of a loosely held atom.", "The carriers' medians are weighted by the heat that each mode carries, and that of the free path needn't be the product of the other two. These medians follow whichever modes still carry the heat, so more scattering can raise them.", "The carriers' speed along a direction is only its part that way, and the figures that name no direction are of the mean.", "Branches are counted from the lowest at each wavevector.", "The phonons' mesh has 225 wavevectors, and a listed mode's share of the heat is that of all its equivalent wavevectors together. The modes nearest Γ also stand for the longer waves that the mesh misses, so their shares, and those of the lowest frequencies, depend on the mesh.", "Tunnelling between branches is in the conductivity, and is left out of the shares of the heat and of the medians.", "The 4f levels of Nd, which scatter phonons and hold heat in a real crystal, are left out.", "Wavevectors q are in the reciprocal axes of the conventional cell.", "The vibrations are calculated without spin–orbit coupling, which can shift them with such heavy atoms.", "Our tests of these vibrations against measurement had no crystal with a partly filled 4f shell in the core.", "The remaining notes are on the crystal's structure and ground state.", "Nd is calculated as trivalent, with its 4f electrons held in the core, so their moment and levels are left out. Its PAW file is pslibrary's, regenerated with an added f projector that was set by agreement with VASP.", "Where empty 5f levels set the gap, that in r²SCAN can be far narrower than a hybrid functional's, and we haven't tested it against measurement.", "With spin–orbit coupling a gap in r²SCAN is usually too narrow, so it needn't be nearer the real one than the gap without.", "The ground state's values with spin–orbit coupling are our DFT code's without it, plus the changes that VASP finds in r²SCAN, since our DFT code can't add it with our PAW files that hold 4f electrons in the core."], "caution": "The crystal's structure or ground state is in some doubt; see the notes after the results.", "values": {"conductivity_W_per_m_K": 1.5, "conductivity_by_axis_W_per_m_K": {"a": 1.1, "b": 1.1, "c": 2.5}, "isotopically_pure_conductivity_W_per_m_K": 1.6, "conductivity_in_100_nm_grains_W_per_m_K": 1.3, "conductivity_by_axis_within_one_100_nm_grain_W_per_m_K": {"a": 0.88, "b": 0.88, "c": 2.1}, "frequency_below_which_heat_is_carried_in_100_nm_grains_cm-1": {"50%": 58, "90%": 424}, "percent_of_heat_by_the_lowest_three_branches_in_100_nm_grains": 50, "lattice_thermal_diffusivity_mm2_per_s": 0.71, "isochoric_heat_capacity_MJ_per_m3_K": 2.16, "heat_carriers": {"median_free_path_nm": 12, "median_speed_km_per_s": 2.3, "median_lifetime_ps": 5.5, "percent_of_heat_capacity_that_carries_half_the_heat": 0.6}, "heat_carriers_along_the_best_direction": {"median_speed_km_per_s": 2.0, "median_lifetime_ps": 3.7, "percent_of_heat_capacity_that_carries_half_the_heat": 0.98}, "heat_carriers_along_the_worst_direction": {"median_speed_km_per_s": 1.5, "median_lifetime_ps": 6.7, "percent_of_heat_capacity_that_carries_half_the_heat": 0.21}, "frequency_below_which_heat_is_carried_cm-1": {"50%": 47, "90%": 401}, "percent_of_heat_by_frequency_cm-1": {"0 to 50": 57, "50 to 100": 14, "100 to 150": 6, "150 to 200": 3, "200 to 250": 4, "250 to 300": 1, "300 to 350": 3, "350 to 400": 2, "400 to 450": 4, "450 to 500": 3, "over 500": 3}, "percent_of_heat_by_branch": {"1": 17, "2": 22, "3": 20, "4": 1, "5": 6, "6": 2, "7 to 78": 31}, "modes_that_carry_the_most_heat": [{"branch": 3, "at": "q = (0, 0, 1/9)", "equivalent_wavevectors": 2, "frequency_cm-1": 36, "speed_km_per_s": 5.2, "lifetime_ps": 24, "percent_of_heat": 7.9}, {"branch": 2, "at": "q = (1/5, 0, 1/9)", "equivalent_wavevectors": 12, "frequency_cm-1": 30, "speed_km_per_s": 2.6, "lifetime_ps": 13, "percent_of_heat": 6.3}, {"branch": 3, "at": "q = (1/5, 0, 1/9)", "equivalent_wavevectors": 12, "frequency_cm-1": 47, "speed_km_per_s": 4.1, "lifetime_ps": 5.6, "percent_of_heat": 6.3}, {"branch": 2, "at": "q = (1/5, 0, 0)", "equivalent_wavevectors": 6, "frequency_cm-1": 21, "speed_km_per_s": 2.4, "lifetime_ps": 24, "percent_of_heat": 5.8}, {"branch": 1, "at": "q = (1/5, 0, 0)", "equivalent_wavevectors": 6, "frequency_cm-1": 19, "speed_km_per_s": 2.2, "lifetime_ps": 23, "percent_of_heat": 5.0}, {"branch": 3, "at": "q = (1/5, 0, 0)", "equivalent_wavevectors": 6, "frequency_cm-1": 36, "speed_km_per_s": 4.0, "lifetime_ps": 7.0, "percent_of_heat": 4.6}, {"branch": 1, "at": "q = (1/5, 0, 1/9)", "equivalent_wavevectors": 12, "frequency_cm-1": 25, "speed_km_per_s": 2.2, "lifetime_ps": 12, "percent_of_heat": 4.1}, {"branch": 5, "at": "q = (1/5, 0, 2/9)", "equivalent_wavevectors": 12, "frequency_cm-1": 73, "speed_km_per_s": 3.4, "lifetime_ps": 3.9, "percent_of_heat": 2.4}], "heat_capacity_weighted_anharmonic_linewidth_percent_of_frequency": 3.3, "cubic_forces_at_classical_thermal_displacements_percent_of_harmonic": 13, "four_phonon_percent_of_heat_carrying_phonons_scattering": 7, "tunnelling_percent_of_conductivity": 23}, "structure": {"cell": {"a": 9.412, "c": 5.552}, "sites": [["Nd", "6h", 0.4047, 0.0905, 0.25], ["U", "2c", "1/3", "2/3", 0.25], ["O", "12i", 0.151, 0.5164, 0.006], ["Cl", "6h", 0.0587, 0.8104, 0.25]], "relaxed_in": "r²SCAN", "starting_structure": "a calculated one from the Materials Project"}, "ground_state": {"method": "r²SCAN", "program": "our DFT code", "energy_above_hull_meV_per_atom": 0, "magnetic_order_without_4f_moments": "none"}, "notes_on_the_results": {"notes": ["The conductivity would be 7% higher without four-phonon scattering, and unchanged in the relaxation-time approximation.", "Our own correction for the longest sound waves, which phono3py's mesh samples poorly, gives 13% of the conductivity.", "The grains' walls are taken to scatter every phonon. The conductivity in grains includes 0.36 W/(m K) of tunnelling, which was calculated again with the walls' scattering added to the modes' widths. The values by axis within one grain include tunnelling.", "Tunnelling isn't calculated again for the mean values without four-phonon scattering and with one isotope of each element, but is held at 0.36 W/(m K).", "By the fitted force constants, the lowest optical mode at Γ is 72 cm⁻¹, moving the atoms mostly perpendicular to c, with 49% of its kinetic energy on Nd and 45% on U; and the lowest mode of the waves that double the cell, at M, is 38 cm⁻¹, moving the atoms mostly perpendicular to c, with 49% of its kinetic energy on Nd and 38% on U. Under 40 cm⁻¹ the fit can be off by tens of cm⁻¹, and can hide a weak instability. A mode can be low because its atoms are heavy, so these shares needn't show which atom is held most loosely.", "A separate calculation of its harmonic spectrum, by frozen waves, found no imaginary mode at its own wavevectors.", "The remaining notes are on the crystal's structure and ground state.", "The ground state's band edges weren't searched for again with spin–orbit coupling, so its gap with that may be too wide."]}, "run_times": {"this_property": ["Drawing of randomly displaced supercells: 3 s on 4 vCPUs (AMD EPYC).", "Our DFT code, r²SCAN single point, 58 runs: from 20 s (78 atoms, 6 k-points) to 80 s (130 atoms, 9 k-points) on 16 vCPUs, summing to 34 min.", "Our DFT code, r²SCAN DFPT permittivity and Born charges with their ground state (26 atoms, 45 k-points, 96-point k-mesh for the field's response in a reduced basis): 4.6 min on 16 vCPUs (AMD EPYC).", "phono3py and FourPhonon, phonon Boltzmann transport with three-phonon scattering and randomly sampled four-phonon processes, after a fit of force constants to given forces (26 atoms, 225 three-phonon q-points): 3.4 min on 16 vCPUs (AMD EPYC).", "Together these used 11 vCPU-hours."]}}